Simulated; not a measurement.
{"film": "amorphous In–Sc oxide (In:Sc = 5:1)", "atoms_in_a_cell": {"In": 50, "Sc": 10, "O": 90}, "method": "Plane-wave PAW calculations in our DFT code, on periodic amorphous cells of 52 to 72 metal atoms, which a learned potential quenched and r²SCAN relaxed. The other methods are single points there, and the nuclei are at rest. DD-PBE0 has 1/ε∞ of exact exchange, and HISS is a double range-separated hybrid. DD-RSH-CAM has Thomas and Fermi's range here, counting any filled outer d shells, which isn't fitted to ε(q) as the published method's is. In the gaps that share is 0.246 and that range 1.26 Å⁻¹, while for ε∞ DD-PBE0's share is 1.11 over r²SCAN's ε∞ of the cell. The structures are from the one k-point (¼, ¼, ¼), and the levels and masses from a 2×2×2 mesh that includes Γ. Permittivities are by perturbation theory, with the field on a shifted 2×2×2 mesh in r²SCAN, and at that one k-point in DD-PBE0, which lowered a hybrid's ε∞ by 1% in a cell of InGaZnO₄. The middle of the smooth cutoff is at 540 eV, or 510 in the hybrids and 570 in TASK, and the ageing's trials were at 330.", "film's_making": "The film is modelled by 6 cubic and periodic cells of 150 atoms, with no surface and no hydrogen of their own. They're fully oxidised (In at +3, Sc at +3), so no cation dopes them, and they have no carriers. A learned potential cooled each from a melt, at 30 K/ps from 1,900 to 700 K, at no pressure. Its cations began mixed at random, and cells so small can't show whether they would separate. 2 more of this film's cells were dropped for beginning to crystallise. r²SCAN relaxed the cells to zero pressure, though a cube keeps a shear stress, mostly of 1 to 2 GPa, and aged them: it put a vacancy (neutral, and +2) or a proton at each O, or a hydride beside each metal atom, relaxed, undid that and relaxed again, and kept forms that were over 0.04 eV lower with no O–O or metal–metal bond. A wider search can still find lower ones. A sputtered or ALD film isn't made so, and its structure may differ.", "definitions": "The gap is from the highest filled level to the lowest empty one. The former is a localised tail state, so it isn't a Tauc gap. An edge's zero is the electrostatic potential within 0.5 Å of the O nuclei, less the free atom's, as a mean. It depends on the PAW datasets, so only changes between films in one method mean anything. Those aren't band offsets, since the zero moves with O's neighbours, as a core level does. The mass is the mean of three at the conduction band's minimum, with no carriers. The ions' part is harmonic and at fixed strain, and one soft mode can raise it greatly, so a film's is its cells' median. A metal atom is bonded to each O within 2.65 Å for In and 2.7 Å for Sc. The number of atoms that a state is spread over is the inverse of the sum of their shares' squares. Bragg strength is the mean of the three largest |⟨exp(ik·r)⟩|², and crystal-like atoms are counted by Steinhardt's q₆, each for the more ordered of the cations and the anions. A cell that passed 0.35 or 25% was dropped.", "known_errors": "The following tests are of the same methods in amorphous In–Ga–Zn oxides, and not in this film. In one cell of InGaZnO₄, Γ alone gave gaps within 0.05 eV (1.1%) of this mesh's in r²SCAN, TASK, HSE06, PBE0, DD-RSH-CAM and G₀W₀, and finer meshes raised r²SCAN's ε∞ by 0.4%. G₀W₀'s gap there, at Γ, was 21% wider from HSE06 than from r²SCAN. Before any ageing, eight cells of InGaZnO₄ that were three times as large had mean gaps at Γ 11 ± 4% narrower in r²SCAN and 7 ± 2% in HSE06 than eight of 168 atoms (with standard errors). So the gap isn't converged in size, probably since a larger cell holds a deeper tail state. In r²SCAN those cells were 1.3 ± 0.8% denser, and their mean bonds 0.1 to 0.2% longer. For ten cells drawn at random across the films, r²SCAN in VASP (at 600 eV, with its own PAW datasets) gave gaps at Γ 1.2 to 2.7% narrower than our DFT code's, and pressures of 0.8 to 1.1 GPa, which our DFT code's stiffnesses turn into 0.8 to 1.2% more volume. With harder datasets, at 750 eV and Γ alone, one of them had −0.6 GPa.", "lab_check": "Measured amorphous oxides with Sn, Si or Mg were compared with the nearest of our films, or with a mean of two. Films with W, Al, Hf or any other added cation weren't checked, nor were any masses, edges or permittivities. Four densities, of In–Si and In–Sn oxides, were 7.2% off in r²SCAN (root mean square), and their changes by 60% of the measured ones, which misses our bars of 5 and 50%. In–Si's three were 5 to 9% too high and In–Sn's 4% too low, but they were measured in different ways. With no bar set, ours were 16 and 21% denser than an ALD Sn–Zn oxide and SnO₂ from solution. The peaks of nine In–O, Sn–O and Zn–O bond lengths were 0.8% off (root mean square), within our bar of 2%. Against six measured gaps of oxides with Sn or Mg, HSE06's were 17 to 45% too narrow (31% on average), which misses our bar of 15%, r²SCAN's 63% and TASK's 36%, while DD-RSH-CAM's were on average 18% too wide. HISS's and DD-PBE0's were 12 and 15% off, either way (root mean squares). No method gave the changes from film to film better than guessing none, though the papers' ways of reading a gap differ by about as much as their films do. A measured gap is an extrapolated onset, which leaves out the tail states that set these.", "network_in_r²SCAN": {"percent_of_atoms_by_their_number_of_bonds": {"In": {"4": 0, "5": 36, "6": 61, "7": 3}, "Sc": {"4": 2, "5": 27, "6": 67, "7": 5}, "O": {"3": 24, "4": 74, "5": 2}}, "bonds'_quartiles_Å": {"In–O": [2.118, 2.169, 2.243], "Sc–O": [2.051, 2.121, 2.19]}, "percent_of_linked_polyhedra_that_share": {"a corner": 65, "an edge": 34, "a face": 1}, "radius_of_a_cell's_widest_void_to_the_nuclei_Å": 2.4, "Bragg_strength": 0.24, "percent_of_crystal-like_atoms": 6, "mean_Bader_charges_e": {"In": 1.93, "Sc": 2.1, "O": -1.3}}, "edge_states_in_HSE06": {"highest_filled": {"atoms_that_it_is_spread_over": 12, "percent_on": {"In": 5, "Sc": 1, "O": 94}}, "lowest_empty": {"atoms_that_it_is_spread_over": 131, "percent_on": {"In": 42, "Sc": 2, "O": 55}}}, "warnings_on_these_values": ["permittivities: soft_polar_mode (in 6 of 6 cells)", "DD-PBE0's ε∞: coarse_field_mesh (in 6 of 6 cells)"], "values": {"gap, in eV": {"mean": {"r²SCAN": 1.51, "TASK": 2.4, "HSE06": 2.43, "HISS": 3.31, "DD-PBE0": 3.09, "DD-RSH-CAM": 3.77}, "standard_deviation_over_cells": {"r²SCAN": 0.14, "TASK": 0.15, "HSE06": 0.13, "HISS": 0.12, "DD-PBE0": 0.13, "DD-RSH-CAM": 0.12}}, "valence edge against a reference at the O atoms, in eV": {"mean": {"r²SCAN": -10.57, "TASK": -11.12, "HSE06": -11.26, "HISS": -12.3, "DD-PBE0": -11.64, "DD-RSH-CAM": -12.38}, "standard_deviation_over_cells": {"r²SCAN": 0.13, "TASK": 0.13, "HSE06": 0.11, "HISS": 0.09, "DD-PBE0": 0.11, "DD-RSH-CAM": 0.09}}, "conduction edge against a reference at the O atoms, in eV": {"mean": {"r²SCAN": -9.06, "TASK": -8.72, "HSE06": -8.83, "HISS": -8.99, "DD-PBE0": -8.55, "DD-RSH-CAM": -8.61}, "standard_deviation_over_cells": {"r²SCAN": 0.03, "TASK": 0.03, "HSE06": 0.03, "HISS": 0.03, "DD-PBE0": 0.03, "DD-RSH-CAM": 0.03}}, "electron's effective mass, in m₀": {"mean": {"r²SCAN": 0.254, "TASK": 0.304, "HSE06": 0.267}, "standard_deviation_over_cells": {"r²SCAN": 0.004, "TASK": 0.006, "HSE06": 0.004}}, "optical permittivity ε∞": {"mean": {"r²SCAN": 4.48, "DD-PBE0": 4.07}, "standard_deviation_over_cells": {"r²SCAN": 0.02, "DD-PBE0": 0.02}}, "ions' part of the static permittivity": {"median": {"r²SCAN": 14.0}, "standard_deviation_over_cells": {"r²SCAN": 2.8}}, "density, in g/cm³": {"mean": {"r²SCAN": 6.45}, "standard_deviation_over_cells": {"r²SCAN": 0.04}}, "mean In–O bond, in Å": {"mean": {"r²SCAN": 2.192}, "standard_deviation_over_cells": {"r²SCAN": 0.004}}, "mean Sc–O bond, in Å": {"mean": {"r²SCAN": 2.135}, "standard_deviation_over_cells": {"r²SCAN": 0.016}}, "mean number of bonds of In": {"mean": {"r²SCAN": 5.66}, "standard_deviation_over_cells": {"r²SCAN": 0.05}}, "mean number of bonds of Sc": {"mean": {"r²SCAN": 5.75}, "standard_deviation_over_cells": {"r²SCAN": 0.21}}, "mean number of bonds of O": {"mean": {"r²SCAN": 3.78}, "standard_deviation_over_cells": {"r²SCAN": 0.04}}}, "ageing_in_r²SCAN": {"trials": 2658, "distinct_lower_forms_found,_summed_over_their_rounds": 12, "lower_forms_taken": 3, "each_cell's_fall_in_energy_eV": [0.0, 0.0, 0.8, 0.0, 0.0, 0.05], "like_trials_afterwards_at_random_sites": 144, "falls_of_over_0.04_eV_in_those": []}, "note_on_the_runs": "A run of the ageing, or of its test, holds up to about 50 relaxations, of which only the longest gives the steps and atoms below. A figure in a warning there is one run's.", "run_times": ["anneals by molecular dynamics, and relaxations with a learned potential, and not DFT, 3 runs (150 atoms): 81 to 878 s each on one shared H100.", "r²SCAN relaxation of the atoms and the volume, in our DFT code, 9 runs (150 atoms): 36 to 74 s each on 16 vCPUs (AMD EPYC, Intel Xeon).", "rough r²SCAN relaxations that age the cell, in our DFT code, 887 runs (149 to 151 atoms): 118 to 2,342 s each on 8 vCPUs (AMD EPYC, Intel Xeon).", "permittivities by perturbation theory, in r²SCAN and then DD-PBE0, in our DFT code, 4 runs (150 atoms): 67 to 78 s each on one H100.", "single points in r²SCAN, TASK, HSE06, HISS, DD-PBE0, DD-RSH-CAM, with the search for lower states, in our DFT code, 6 runs (150 atoms): 158 to 161 s each on one H100.", "effective masses by perturbation theory, in r²SCAN, TASK and HSE06, in our DFT code, 6 runs (150 atoms): 19 to 20 s each on one H100.", "r²SCAN relaxations that test the cell's ageing, in our DFT code, 6 runs (149 to 151 atoms): 1,145 to 4,149 s each on 16 vCPUs (AMD EPYC, Intel Xeon).", "permittivities by perturbation theory, in r²SCAN and then DD-PBE0, in our DFT code, 2 runs (150 atoms): 1,269 to 2,140 s each on 32 vCPUs (AMD EPYC).", "r²SCAN relaxations of the ageing's lower forms, in our DFT code, 3 runs (150 atoms): 47 to 72 s each on 16 vCPUs (AMD EPYC, Intel Xeon)."]}